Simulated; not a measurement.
{"film": "amorphous SnO₂", "guest": "Cs", "charge": "+1", "method": "Plane-wave PAW DFT in our DFT code, at Γ, in fixed periodic cells with one added atom of the guest. Many starts were proposed by a learned potential, and r²SCAN found every structure here, with a cutoff of 330 eV, coarse grids and a held total spin. Energies are single points at those structures, with a free spin and the program's search for lower electronic states, in r²SCAN, r²SCAN+rVV10 and PBEsol at 570 eV, and in HSE06 and DD-PBE0 at 510 eV. (The cutoffs are smooth, and the program's warnings quote their upper ends, 10% higher.) Another method may prefer another site, spin or path than r²SCAN's. DD-PBE0 is PBE0 with 1/ε∞ of exact exchange, here 0.23. A full shell with a wide gap was tested for a magnetic state only in r²SCAN. There is no spin–orbit coupling, and no thermal or zero-point term. A cell's highest filled and lowest empty Kohn–Sham levels are given where they lie at the guest, shifted for its images, which can put them outside the gap.", "cells": "The film is modelled by 6 periodic cells, with no surface, which were chosen from 8 for a low energy and a wide gap. First the learned potential PET-MAD-S 1.6 quenched them from the melt at a median rate of about 60 K/ps, with springs to keep hot anions from pairing. r²SCAN, in an earlier build of our DFT code, then aged each by keeping whichever of over 100 local disturbances lowered it, and r²SCAN+rVV10 relaxed it to zero stress. This record uses 2 of them.", "check_against_measurements": "This film and charge haven't been checked. In the method's main check, which it missed, singly charged ions' barriers in SiO₂ and As₂Se₃ were about a quarter too low. Six looser comparisons were from 56% too low to 31% too high, and four disputed or doubtful measurements were missed by factors of 2 to 9.", "known_errors": "Cells' barriers scatter by a median 21% of their mean. A missed chain leaves a barrier too high, and a missed site too low. Searched twice as hard from another seed, 11 barriers under 2.8 eV moved by a mean of 7% (37% at worst). Higher ones are usually too high: 11 moved by a mean of 12% (39% at worst), mostly downwards. The RPA, at r²SCAN's structures, differed from 113 full shells' barriers by a mean of 4%, and VASP's r²SCAN from 14 barriers by 1%. In cells four times as large, 9 barriers at charge +1 moved by a mean of 1.4%, and 3 other saddles weren't found again. Real films have rarer and deeper traps, and other defects, than a few small cells do.", "film_alone": {"atoms_in_a_cell": {"O": 70, "Sn": 35}, "density_g_per_cm3": 6.86, "r²SCAN_permittivity_at_Γ_as_a_median_of_three_cells": {"static": 14.66, "optical": 4.26}, "gap_at_Γ_eV": {"r²SCAN": 1.22, "r²SCAN+rVV10": 1.19, "PBEsol": 0.62, "HSE06": 2.26, "DD-PBE0": 2.8}}, "definitions": "A cell's barrier is the highest top on the lowest chain of hops found that takes the guest from its lowest site to a site at least 10 Å away, and counts from the lowest site. The search, in r²SCAN, pulled the guest from the low sites in many directions, ran elastic bands between some of them, converged the saddles that mattered, and relaxed to both sides of each. The other methods were run only at the first site and r²SCAN's one or two highest tops, so they can miss their own highest. It's that atom's own barrier, with no field and no other defect. The charge is the whole cell's, and the barrier has no correction for its images. The film's strain energy is that of its atoms as they stand, with the guest taken away, over the untouched film. Its lasting change compares the last site with the first, each emptied and relaxed. Two of the film's atoms count as bonded up to 0.33 Å over their covalent radii's sum, unless both are Si, Ge, B or P and they share two or more N, O or C neighbours. A bond is listed as broken or made only if their distance also changes by over 0.5 Å, and a metal's contacts with metals, Si or Ge aren't listed.", "this_charge's_mean_energy_over_the_stablest_at_mid-gap_eV": {"r²SCAN": 0.0, "HSE06": 0.0}, "mean_barrier_eV": {"r²SCAN+rVV10": 6.02, "PBEsol": 5.46, "HSE06": 5.85, "DD-PBE0": 5.88}, "methods_spread_percent_of_r²SCAN's": 9, "methods_agree_on_the_cells'_order": true, "rates": {"about": "log₁₀ of the rate a second of such a move, from each method's mean barrier, with an assumed prefactor of 10¹³ a second, no field, and the film and the charge unchanged. An error of 0.2 eV is 1.5 powers of ten at 400 °C.", "100 °C": {"r²SCAN": -68.2, "r²SCAN+rVV10": -68.3, "PBEsol": -60.7, "HSE06": -66.0, "DD-PBE0": -66.4, "r²SCAN's_slowest_and_fastest_cells": [-73.5, -62.8]}, "400 °C": {"r²SCAN": -32.0, "r²SCAN+rVV10": -32.1, "PBEsol": -27.9, "HSE06": -30.8, "DD-PBE0": -31.0, "r²SCAN's_slowest_and_fastest_cells": [-35.0, -29.0]}}, "by_cell": {"cell 1": {"search": "9 paths that a learned potential proposed, 243 pulls and 13 bands met 140 sites and 34 converged saddles, in 16,818 force calls, of which the last 4,896 gained little or nothing.", "barrier_eV": {"r²SCAN+rVV10": 6.43, "PBEsol": 5.82, "HSE06": 6.19, "DD-PBE0": 6.22}, "r²SCAN": {"lowest_site": {"film's_bonds_changed": {"broken": {"Sn–O": 8}, "made": {"Sn–O": 8}}, "neighbours_Å": "O 2.56, O 2.74, O 2.85, O 2.97, O 3.04, O 3.12, O 3.19, O 3.25, O 3.33, O 3.35, O 3.69", "guest's_Bader_charge_e": 0.85, "cell's_moment_μB": 0, "highest_filled_level": {"over_the_film's_valence_edge_eV": -0.01, "share_on_the_guest": 0.11}, "film's_strain_energy_eV": 2.03, "atoms_within_3.6_Å_of_the_guest_xyz": "O 0.62 2.32 -0.88; O -0.76 -2.59 -0.47; O -1.83 1.55 1.53; O 1.88 -2.30 0.00; O -0.16 -1.70 2.52; O 0.74 1.44 2.66; O -1.79 -0.57 -2.58; O 2.82 -0.56 -1.50; O -2.29 1.96 -1.41; O -3.32 -0.40 -0.18; Sn 3.34 -0.84 0.51; Sn 0.50 -3.35 1.02"}, "highest_top": {"distance_from_the_lowest_site_Å": 6.3, "film's_bonds_changed_since_then": {"broken": {"Sn–O": 20}, "made": {"Sn–O": 19}}, "neighbours_Å": "O 2.59, O 2.67, O 2.72, O 2.83, O 2.88, O 2.94, Sn 2.96, Sn 3.00, O 3.17, O 3.20, O 3.32", "guest's_Bader_charge_e": 0.81, "cell's_moment_μB": 0, "highest_filled_level": {"over_the_film's_valence_edge_eV": -0.07, "share_on_the_guest": 0.01}, "film's_strain_energy_eV": 6.06, "atoms_within_3.6_Å_of_the_guest_xyz": "O 1.73 1.19 -1.51; O 1.30 -0.50 2.28; O 1.08 -2.49 0.13; O -2.73 -0.54 -0.54; O -0.85 2.54 -1.06; O -1.63 -1.15 2.16; Sn -2.19 1.05 -1.69; Sn 0.15 -2.08 2.15; O -2.63 1.74 0.33; Sn 2.84 1.38 0.45; O 3.13 -0.59 0.20; O -1.61 -1.55 -2.45; Sn -3.03 0.05 1.44; O 1.61 3.02 0.39"}, "hops": [{"top_eV": 3.3, "neighbours_at_the_top_Å": "O 2.57, O 2.66, O 2.77, O 2.86, O 2.92, O 3.04, O 3.06, O 3.08, O 3.58", "next_site_eV": 1.85, "neighbours_there_Å": "O 2.69, O 2.88, O 2.95, O 2.95, O 2.99, O 3.05, O 3.16, O 3.22, O 3.24, O 3.56, O 3.57", "guest_moves_Å": 0.6, "film's_largest_move_Å": 3.8, "lesser_sites_passed": 2}, {"top_eV": 3.11, "neighbours_at_the_top_Å": "O 2.85, O 2.90, O 2.95, O 3.01, O 3.02, O 3.03, O 3.09, O 3.10, O 3.21, O 3.43, O 3.51", "next_site_eV": 1.85, "neighbours_there_Å": "O 2.66, O 2.72, O 2.84, O 2.90, O 2.93, O 2.95, O 2.98, O 3.00, O 3.07, O 3.24", "guest_moves_Å": 2.2, "film's_largest_move_Å": 2.5, "lesser_sites_passed": 2}, {"top_eV": 3.32, "neighbours_at_the_top_Å": "O 2.62, O 2.76, O 2.79, O 2.92, O 2.97, O 2.99, O 3.05, O 3.09, O 3.13, Sn 3.14, O 3.20", "next_site_eV": 2.05, "neighbours_there_Å": "O 2.58, O 2.75, O 2.86, O 2.92, O 2.97, O 2.99, O 3.06, O 3.08, O 3.39, O 3.62", "guest_moves_Å": 0.6, "film's_largest_move_Å": 2.0, "lesser_sites_passed": 2}, {"top_eV": 6.03, "neighbours_at_the_top_Å": "O 2.60, O 2.63, O 2.63, O 2.72, O 2.73, O 2.86, O 2.93, Sn 2.99, Sn 3.10, O 3.33, O 3.46", "next_site_eV": 4.02, "neighbours_there_Å": "O 2.58, O 2.64, O 2.67, O 2.70, O 2.73, O 2.99, Sn 3.00, O 3.01, Sn 3.09, O 3.19, O 3.27", "guest_moves_Å": 4.2, "film's_largest_move_Å": 2.7, "lesser_sites_passed": 5}, {"neighbours_at_the_top_Å": "O 2.59, O 2.67, O 2.72, O 2.83, O 2.88, O 2.94, Sn 2.96, Sn 3.00, O 3.17, O 3.20, O 3.32", "next_site_eV": 1.88, "neighbours_there_Å": "O 2.70, O 2.70, O 2.70, O 2.72, O 2.75, O 2.83, O 2.85, O 3.03, O 3.09, O 3.22, O 3.59", "guest_moves_Å": 4.5, "film's_largest_move_Å": 1.7, "lesser_sites_passed": 2}, {"top_eV": 5.38, "neighbours_at_the_top_Å": "O 2.48, O 2.58, O 2.68, O 2.87, O 3.08, O 3.23, O 3.29, O 3.29, O 3.42, O 3.46, O 3.60", "next_site_eV": 5.35, "neighbours_there_Å": "O 2.48, O 2.62, O 2.67, O 2.89, O 2.96, O 3.13, O 3.17, O 3.33, O 3.39, O 3.46", "guest_moves_Å": 3.1, "film's_largest_move_Å": 2.3, "lesser_sites_passed": 1}], "film's_bonds_changed_at_the_end": {"broken": {"Sn–O": 23}, "made": {"Sn–O": 21}}, "lasting_change_in_the_film_eV": -1.43}}, "cell 2": {"search": "5 paths that a learned potential proposed, 230 pulls and 12 bands met 142 sites and 37 converged saddles, in 15,585 force calls, of which the last 5,359 gained little or nothing.", "barrier_eV": {"r²SCAN+rVV10": 5.62, "PBEsol": 5.1, "HSE06": 5.51, "DD-PBE0": 5.54}, "r²SCAN": {"lowest_site": {"film's_bonds_changed": {"broken": {"Sn–O": 15}, "made": {"Sn–O": 12}}, "neighbours_Å": "O 2.61, O 2.63, O 2.82, O 2.94, O 2.96, O 3.03, O 3.07, O 3.14, O 3.29, O 3.31, O 3.36, O 3.58", "guest's_Bader_charge_e": 0.85, "cell's_moment_μB": 0, "highest_filled_level": {"over_the_film's_valence_edge_eV": -0.15, "share_on_the_guest": 0.04}, "film's_strain_energy_eV": 2.3, "atoms_within_3.6_Å_of_the_guest_xyz": "O -1.54 -1.74 -1.20; O -0.80 2.46 0.49; O 2.66 0.50 0.81; O 1.90 -2.17 0.57; O 1.75 -1.35 -1.97; O 0.92 -0.64 2.82; O 2.09 1.29 -1.84; O -1.56 0.36 2.70; O -0.77 -2.75 1.63; O -2.24 1.44 -1.97; O -3.27 0.68 0.32; Sn 3.24 -0.16 -1.18; Sn -2.37 2.07 1.56; Sn -2.32 -0.65 -2.61; O -0.67 0.09 -3.52; Sn 2.77 -1.13 1.98"}, "highest_top": {"distance_from_the_lowest_site_Å": 11.0, "film's_bonds_changed_since_then": {"broken": {"Sn–O": 26}, "made": {"Sn–O": 29}}, "neighbours_Å": "O 2.64, O 2.68, O 2.73, O 2.92, O 2.99, O 3.04, Sn 3.09, O 3.18, O 3.26, O 3.28, O 3.39, O 3.41, O 3.60", "guest's_Bader_charge_e": 0.85, "cell's_moment_μB": 0, "highest_filled_level": {"over_the_film's_valence_edge_eV": -0.2, "share_on_the_guest": 0.01}, "film's_strain_energy_eV": 7.2, "atoms_within_3.6_Å_of_the_guest_xyz": "O -0.27 -2.14 -1.52; O -0.15 0.23 2.67; O -1.98 1.47 -1.18; O -2.62 -0.16 1.27; O 2.69 -0.83 1.00; O 1.15 1.99 -1.99; Sn 2.05 0.23 -2.30; O 2.40 1.45 1.50; Sn 1.74 -0.05 2.75; O 1.03 -3.05 0.46; O 0.26 -0.29 -3.26; O -2.90 -1.27 -1.22; O -1.37 2.46 1.92; Sn -2.87 1.70 0.77; Sn -1.73 -0.88 2.88"}, "hops": [{"top_eV": 2.99, "neighbours_at_the_top_Å": "O 2.48, O 2.63, O 2.67, O 2.74, O 2.89, O 2.90, O 2.93, O 2.96", "next_site_eV": 2.83, "neighbours_there_Å": "O 2.50, O 2.71, O 2.75, O 2.77, O 2.83, O 2.88, O 3.10, O 3.10, O 3.34, O 3.39", "guest_moves_Å": 2.1, "film's_largest_move_Å": 2.0, "lesser_sites_passed": 1}, {"top_eV": 4.19, "neighbours_at_the_top_Å": "O 2.59, O 2.76, O 2.84, O 2.85, O 2.86, O 2.88, O 3.06, O 3.27, O 3.28, O 3.35, Sn 3.39, O 3.55", "next_site_eV": 1.24, "neighbours_there_Å": "O 2.69, O 2.71, O 2.82, O 2.82, O 2.86, O 2.88, O 2.92, O 2.93, O 3.24, O 3.40, O 3.44, O 3.59", "guest_moves_Å": 2.1, "film's_largest_move_Å": 2.6, "lesser_sites_passed": 2}, {"top_eV": 4.92, "neighbours_at_the_top_Å": "O 2.56, O 2.57, O 2.59, O 2.81, O 2.82, O 2.82, O 2.93, O 3.22, O 3.38", "next_site_eV": 2.32, "neighbours_there_Å": "O 2.66, O 2.67, O 2.75, O 2.76, O 2.77, O 2.86, O 2.96, O 3.00, Sn 3.01, O 3.03, O 3.17, O 3.26", "guest_moves_Å": 4.5, "film's_largest_move_Å": 2.6, "lesser_sites_passed": 1}, {"top_eV": 4.78, "neighbours_at_the_top_Å": "O 2.59, O 2.88, O 2.88, O 2.89, O 2.90, O 2.92, Sn 3.09, O 3.17, O 3.18, Sn 3.22, O 3.24, O 3.24, O 3.66", "next_site_eV": 2.56, "neighbours_there_Å": "O 2.73, O 2.76, O 2.80, O 2.91, O 2.98, O 3.03, O 3.05, O 3.13, O 3.34, O 3.39, O 3.42, O 3.56, O 3.68", "guest_moves_Å": 0.8, "film's_largest_move_Å": 2.3, "lesser_sites_passed": 1}, {"top_eV": 3.79, "neighbours_at_the_top_Å": "O 2.72, O 2.74, O 2.75, O 2.95, O 3.00, O 3.08, O 3.09, O 3.17, O 3.20, O 3.55", "next_site_eV": 3.28, "neighbours_there_Å": "O 2.63, O 2.69, O 2.70, O 2.77, O 2.96, O 2.97, O 3.06, O 3.14, Sn 3.14", "guest_moves_Å": 1.7, "film's_largest_move_Å": 1.7}, {"neighbours_at_the_top_Å": "O 2.64, O 2.68, O 2.73, O 2.92, O 2.99, O 3.04, Sn 3.09, O 3.18, O 3.26, O 3.28, O 3.39, O 3.41, O 3.60", "next_site_eV": 5.0, "neighbours_there_Å": "O 2.67, O 2.71, O 2.76, O 2.86, O 3.05, O 3.07, Sn 3.09, O 3.09, O 3.21, O 3.22, O 3.38, O 3.39", "guest_moves_Å": 2.3, "film's_largest_move_Å": 2.3}], "film's_bonds_changed_at_the_end": {"broken": {"Sn–O": 31}, "made": {"Sn–O": 28}}, "lasting_change_in_the_film_eV": 5.06}}}, "doubts": ["Some of these results are doubtful; see the notes after them."], "notes_on_the_results": {"doubts": ["In cell 2 the guest leaves the film damaged, so a lower way probably exists, which may be a collective one."]}, "run_times": ["further relaxations at one charge, in r²SCAN at the searches' cutoff, in our DFT code, 2 runs (106 atoms): 59 to 80 s each on one H100.", "a stretch of the search for hops, in r²SCAN at the searches' cutoff, in our DFT code, 4 runs (106 atoms): 364 to 1,090 s each on one H100.", "searches for saddles and their ends with a learned potential, and not DFT, 4 runs (106 atoms): 794 to 950 s each on one shared H100.", "saddles from proposed paths, in r²SCAN at the searches' cutoff, in our DFT code, 2 runs (106 atoms): 141 to 266 s each on one H100.", "single points in r²SCAN, with the search for lower states, in our DFT code, 8 runs (105 to 106 atoms): 116 to 401 s each on 8 vCPUs (AMD EPYC 9755).", "single points in r²SCAN, then r²SCAN+rVV10, then PBEsol, with the search for lower states, in our DFT code, 4 runs (106 atoms): 144 to 214 s each on 8 vCPUs (AMD EPYC 9755).", "single points in HSE06, then DD-PBE0, with the search for lower states, in our DFT code, 4 runs (106 atoms): 28 to 31 s each on one H100.", "relaxations of the film with the guest taken out, in r²SCAN at the searches' cutoff, in our DFT code, 2 runs (105 atoms): 508 to 636 s each on 4 vCPUs (AMD EPYC 9755)."]}